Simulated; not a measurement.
{"formula": "Ta4Pt3S16", "space_group": "C2/m", "property": "relaxed structure and formation energy", "method": {"name": "r²SCAN+rVV10", "program": "dft", "known_error": "On layered crystals in our tests, it missed measured formation enthalpies by 0.08 eV per atom and volumes by 1.9% on average. Its competing phases and elements may have used any of our builds. Put on one zero, their energies agreed within 0.13 meV per atom in nine of ten, but about one magnetic run in fifty ended in another state."}, "notes": ["The values with spin–orbit coupling rest on a further run, with no atom moved. All the others leave it out.", "The hull is built from a list of measured and predicted phases of these elements, in the same method. Most of those were relaxed by a learned potential and then loosely by DFT, which in a few left the potential's cell as it was.", "In our tests the cohesive energies of 22 transition metals missed by 0.4 eV per atom on average, and a compound carries its elements' errors in proportion.", "A label such as Pt1 counts that element's sites, in the structure's order.", "The formation energy is relative to fcc Pt, bcc Ta and orthorhombic S₈.", "Our list of phases has no other structure of this formula, so none was compared."], "caution": "Some of these results are doubtful; see the notes after them.", "structure": {"cell": {"a": 19.341, "b": 3.43, "c": 15.545, "beta": 120.3}, "sites": [["Pt", "2a", 0, 0, 0], ["Pt", "4i", 0.165, 0, 0.7024], ["Ta", "4i", 0.2851, 0, 0.4193], ["Ta", "4i", 0.4209, 0, 0.1511], ["S", "4i", 0.0161, 0, 0.265], ["S", "4i", 0.11, 0, 0.5231], ["S", "4i", 0.1163, 0, 0.9852], ["S", "4i", 0.1838, 0, 0.8664], ["S", "4i", 0.2307, 0, 0.2461], ["S", "4i", 0.3135, 0, 0.6008], ["S", "4i", 0.4284, 0, 0.32], ["S", "4i", 0.4577, 0, 0.8781]], "relaxed_in": "r²SCAN+rVV10", "before_relaxation": {"source": "a guess, made by putting other elements into a known structure and scaling its cell", "space_group": "C2/m", "cell": {"a": 19.849, "b": 3.484, "c": 16.501, "beta": 120.75}, "sites": [["Pt", "2a", 0, 0, 0], ["Pt", "4i", 0.1716, 0, 0.6926], ["Ta", "4i", 0.2925, 0, 0.4183], ["Ta", "4i", 0.4168, 0, 0.1505], ["S", "4i", 0.0212, 0, 0.2684], ["S", "4i", 0.0966, 0, 0.513], ["S", "4i", 0.1243, 0, 0.9868], ["S", "4i", 0.1907, 0, 0.8688], ["S", "4i", 0.2214, 0, 0.2432], ["S", "4i", 0.3117, 0, 0.5928], ["S", "4i", 0.4247, 0, 0.3189], ["S", "4i", 0.4578, 0, 0.876]]}}, "values": {"formation_energy_eV_per_atom": -0.803, "energy_above_hull_meV_per_atom": 38, "cohesive_energy_eV_per_atom": 5.19, "band_gap_eV": 0.0, "states_at_fermi_level_per_eV_per_atom": 0.1, "unenhanced_sommerfeld_coefficient_mJ_per_K2_per_mol_of_atoms": 0.23, "density_g_per_cm3": 6.8, "volume_Å3_per_atom": 19.36, "magnetic_order": "none", "formation_energy_with_spin_orbit_eV_per_atom": -0.799, "band_gap_with_spin_orbit_eV": 0.0, "states_at_fermi_level_with_spin_orbit_per_eV_per_atom": 0.1, "dimensions_of_bonding": 2, "is_polar": false, "nearest_neighbours_Å": {"Ta–S": 2.34, "Pt–S": 2.37}, "neighbours": {"Pt1": "6 S at 2.37 Å [PtS₆ octahedron, angles 83 to 97°]", "Pt2": "6 S (3 at 2.39, 1 at 2.43 and 2 at 2.45 Å) and 2 Ta at 3.05 Å [PtS₆ octahedron, angles 81 to 101°]", "Ta1": "6 S at 2.34 to 2.59 Å and 2 Pt at 3.05 Å [TaS₆ octahedron, uneven bonds, angles 82 to 103°]", "Ta2": "8 S at 2.49 to 2.61 Å", "S1": "2 Ta at 2.49 Å (87° apart) and 2 S at 2.83 Å", "S2": "1 Pt at 2.43 Å and 2 Ta at 2.45 Å", "S3 and S4": "1 Pt at 2.37 to 2.39 Å, 2 Ta at 2.53 to 2.56 Å and 1 S at 2.75 Å", "S5 and S8": "1 Ta at 2.34 to 2.61 Å and 2 Pt at 2.37 to 2.45 Å", "S6": "3 Ta (2 at 2.47 and 1 at 2.59 Å)", "S7": "2 Pt at 2.39 Å, 1 Ta at 2.55 Å and 2 S at 2.83 Å"}, "shortest_distances_of_other_pairs_Å": {"Pt–Pt": 3.43, "Ta–Ta": 3.43}, "lowest_mixture_of_other_formulas": [{"formula": "Ta2PtS6", "space_group": "C2/m", "share_of_atoms": 0.391, "formation_energy_eV_per_atom": -0.995, "structure_is_by_analogy": true}, {"formula": "TaS3", "space_group": "P2_1/m", "share_of_atoms": 0.348, "formation_energy_eV_per_atom": -0.964, "structure_is_from": "the Materials Project"}, {"formula": "PtS2", "space_group": "P-3m1", "share_of_atoms": 0.261, "formation_energy_eV_per_atom": -0.444, "structure_is_from": "the Materials Project"}], "energy_above_that_mixture_meV_per_atom": 38}, "notes_on_the_results": {"notes": ["DFT reaches this structure both by itself and after a learned potential has taken the relaxation's first steps. No distortion of lower symmetry was looked for, except any that an order of spins or orbitals brings, so the crystal may be unstable against one.", "The states at the Fermi level are averaged over about 0.1 eV. Its bands overlap so little that this average may be what gives it most of them, so they and the Sommerfeld coefficient are only rough.", "Through its 6 S, each Pt shares edges with 2 Pt and 4 Ta. Through its 6 S, Ta1 shares edges with 2 Pt and 4 Ta. Through its 8 S, Ta2 shares faces with 2 Ta, and edges with 4 Pt.", "The strongest bonds, judged by their lengths, form layers, and the shortest contact between those is S–S at 3.35 Å.", "No lower state came from starting with parallel or opposed spins.", "It has no gap, as the valence and conduction bands overlap, by at least 0.13 eV.", "With spin–orbit coupling it has no gap, as the valence and conduction bands overlap by at least 0.13 eV. Without it there is none, as they overlap by at least 0.13 eV. The two overlaps come from different k-points, so a change in them needn't all be the coupling's.", "Its bands, in r²SCAN+rVV10, touch or overlap only slightly, and that functional can close a real gap."]}, "run_times": {"relaxation_and_ground_state": ["The learned potential PET-MAD, first guess at the structure, which DFT may not use (23 atoms): 21 s on 4 vCPUs (AMD EPYC).", "r²SCAN+rVV10 single point, 13 runs: from 8 s (23 atoms, 80 k-points, light settings) to 64 s (46 atoms, 48 k-points, spin-polarised, light settings) on 16 vCPUs (AMD EPYC), summing to 5.0 min.", "r²SCAN+rVV10 relaxation, 4 runs (23 atoms): from 14 s (45 k-points, 5 steps) to 51 s (90 k-points, 10 steps) on 16 vCPUs (AMD EPYC), summing to 1.9 min.", "r²SCAN+rVV10 single point with band energies, 3 runs (23 atoms, 135 k-points): from 16 s (bands at 35 k-points) to 25 s (bands at 138 k-points) on 16 vCPUs (AMD EPYC), summing to 59 s.", "r²SCAN+rVV10 single point with density of states (23 atoms, 54 k-points, 432-point k-mesh for the density of states): 35 s on 16 vCPUs (AMD EPYC).", "r²SCAN+rVV10+SOC single point with density of states (23 atoms, 54 k-points, 432-point k-mesh for the density of states): 8.9 min on 16 vCPUs (AMD EPYC).", "r²SCAN+rVV10+SOC single point with band energies (23 atoms, 54 k-points, bands at 10 k-points): 15 s on 16 vCPUs (AMD EPYC).", "Together these used 4.7 vCPU-hours."]}}